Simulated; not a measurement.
{"formula": "HgCdO2", "space_group": "C2/m", "property": "point defect", "of": {"defect": "Cd vacancy"}, "method": {"name": "HSE06 supercell at one k-point, with the atoms relaxed from where r²SCAN left them after a search in PBEsol, and corrected for its size", "program": "VASP 6.6.1, with our DFT code for the band gap and the permittivities, and pydefect 0.10.1 for the correction", "known_error": "This sort of defect wasn't checked systematically, but donors' levels deeper than 0.1 eV were 0.3 eV from measured ones on average, and anion vacancies' 0.5 eV; those tests had no relaxation in the hybrid."}, "notes": ["Charges from +4 to −2 were calculated, in a supercell of 64 atoms whose images lie 10.5 Å apart. There, at one mean-value k-point, away from Γ, VASP relaxed 34 defect structures with PBEsol, and then, with r²SCAN, the best at each charge that the defect held. A relaxation stops, often at its first step in the second functional, once it is predicted to gain under 4 meV more in the first or 8 meV in the second, and that gain is counted. One that runs out of steps may have up to 50 meV left. The size correction (after Kumagai and Oba) uses a static permittivity of 7.7 to 10.9 by axis.", "Only the nearest neighbours are listed, so longer bonds may be left out.", "The remaining notes are on the crystal's structure and ground state.", "The gap of an oxide of Zn, Cd, In or tetravalent Sn in r²SCAN is often half the real one."], "caution": "Some of these results are doubtful; see the notes after them.", "values": {"host_band_gap_eV": 1.98, "stable_charges": [2, 0, -2], "further_charges_may_be_stable": true, "transition_levels": [{"charges": "+2/0", "above_valence_band_eV": 0.42, "below_conduction_band_eV": 1.57}, {"charges": "0/-2", "above_valence_band_eV": 0.81, "below_conduction_band_eV": 1.18}]}, "structure": {"cell": {"a": 6.036, "b": 3.473, "c": 6.241, "beta": 99.71}, "sites": [["Hg", "2a", 0, 0, 0], ["Cd", "2d", 0, 0.5, 0.5], ["O", "4i", 0.1336, 0, 0.3123]], "relaxed_in": "r²SCAN", "starting_structure": "a calculated one from the Materials Project"}, "ground_state": {"method": "r²SCAN", "program": "our DFT code", "energy_above_hull_meV_per_atom": 0, "magnetic_order": "none"}, "notes_on_the_results": {"notes": ["The perfect crystal gains by a distortion that a defect or a carrier set off in the larger supercell, so it is probably unstable at 0 K, and these numbers are for the undistorted form.", "VASP then relaxed the perfect cell and six of the defect's structures in HSE06, on the same lattice. The perfect cell's atoms moved by up to 0.01 Å, which gained 0.06 eV, and the defect's structures were given the same moves beforehand. The valence-band top is the perfect cell's highest level, moved by r²SCAN's step from its k-point to the true top. The gap of 1.98 eV is HSE06's by our DFT code on r²SCAN's structure, plus the 0.05 eV by which relaxing widened it at the cell's k-point. These values leave out spin–orbit coupling, which widens the ground state's gap by 0.04 eV.", "With r²SCAN, VASP also ran the states that are stable or nearly so in a larger supercell, of 128 atoms whose images lie 13.9 Å apart, but at a charge of +2, a distortion arises there by which the perfect crystal itself gains 0.09 eV. In that cell the formation energy differs from the first cell's by roughly 0.0 eV at a charge of −2, 0.0 eV at a charge of 0, 0.0 eV at a charge of +2 and +0.1 eV at a charge of +1. That includes the effect of the cell's size, and where a state distorts the crystal, it is counted from the perfect crystal with that distortion. All these states keep the first cell's energies, which are less sure than usual, and the undistorted crystal is probably unstable at 0 K.", "As the Fermi level rises through the gap, the defect's charge goes from +2 to 0, then −2. (+2/0) lies 0.42 eV above the valence-band top and 1.57 eV below the conduction-band bottom. It takes more than one electron at once (negative U), and there the charge +1 lies 0.85 eV higher. (0/−2) lies 0.81 eV above the valence-band top and 1.18 eV below the conduction-band bottom. It takes more than one electron at once (negative U), and there the charge −1 lies 0.14 eV higher.", "Counting from the valence-band top, the study from r²SCAN's energies, in HSE06's gap of 1.93 eV on r²SCAN's structure, has (+2/0) at 0.31 eV; (0/−2) at 0.72 eV.", "At a charge of −2, its 6 nearest O (at first 2.32 Å away) move by 0.1 to 0.4 Å outwards. At a charge of 0, one O atom nearby moves 2.0 Å, and then has 1 O at 1.47 Å. At a charge of +2, one O atom nearby moves 2.3 Å, into the empty site, and then has 2 O at 1.41 Å.", "The defect's own relaxation in HSE06 gained 0.10 eV at +2, 0.10 eV at +1, 0.05 eV at 0, 0.29 eV at −1 and 0.01 eV at −2.", "The following capture's numbers are only for information, and aren't settled, since one of its two states isn't counted as stable. At a charge of 0 the defect can capture an electron from the conduction-band bottom, which frees 1.04 eV. Its luminescence isn't settled, since with the atoms held the charge of −1 didn't stay on the defect, so these numbers are only for information. The atoms then rearrange, by 13.8 amu^½ Å in mass-weighted distance, and give 1.62 eV to phonons, which is more than that, so it gives off no light. Of that relaxation, 0.04 eV is the correction for the cell's size, mostly for the ions' polarisation beyond it. The motion and its forces are only those within the cell. An atom moves by 1.5 Å or more, so that distance is too long if a like site lies nearer. By the forces that set off that motion, the phonons' mean energy is 11 meV, and so the Huang–Rhys factor is 148. The two states' parabolas cross 0.05 eV up, which is the classical barrier to capture without light. Any error in HSE06's gap passes into these energies. This capture is at the level (0/−1), 0.94 eV above the valence-band top and 1.04 eV below the conduction-band bottom. That isn't among the levels above, since the state at a charge of −1 misses being stable by 0.14 eV where it comes nearest. In that state, with one unpaired electron and 79% of the atoms' spin on one O, its 6 nearest O (at first 2.32 Å away) move by 0.1 to 0.4 Å outwards.", "At a charge of +2 at least one starting structure didn't settle, or rearranged the whole cell, and is left out. At a charge of 0 or above, the vacancy's holes can bond the anions around it in many ways. So further starting structures brought those anions together, or moved one towards the empty site. The most promising new structures, if any, were also relaxed in r²SCAN, and count where it finds them clearly lower. A still lower one isn't ruled out.", "These further numbers aren't settled. A state at a charge of +3 isn't counted, since a carrier is held only weakly or loosely, and a distortion that wasn't calculated might trap it. If it is counted, then by HSE06's own states, at +3, +2, +1, 0, −1 and −2, the uncounted state at a charge of +3 misses being stable by 0.48 eV.", "The study in r²SCAN has these doubts, which the hybrid hasn't tested. With the Fermi level at the valence-band top, Hg on Cd's site and a distant vacancy of Hg together cost 3.3 eV less, so there this vacancy may turn into such a pair."]}, "run_times": {"this_property": ["Our DFT code, r²SCAN single point (4 atoms, 147 k-points): 7 s on 4 vCPUs (AMD EPYC).", "Our DFT code, HSE06 single point (4 atoms, 256 k-points): 23 s on 16 vCPUs (AMD EPYC).", "Our DFT code, r²SCAN single point with band energies (4 atoms, 288 k-points, bands at 4 k-points): 6 s on 4 vCPUs (AMD EPYC).", "Our DFT code, r²SCAN DFPT Γ-point phonons, permittivity and Born charges with their ground state (4 atoms, 324 k-points, further k-points of its own for the field's response): 33 s on 16 vCPUs (Intel Xeon).", "pydefect, finite-size charge corrections, 43 runs: 2 to 7 s each on 4 vCPUs, summing to 1.9 min.", "Its runs, timed or not, include those on the perfect crystal, and the semilocal search for the defect's structures."]}}